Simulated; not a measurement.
{"formula": "ZrSiTe", "space_group": "P4/nmm", "property": "orbital make-up of the electronic states", "method": {"name": "r²SCAN+rVV10, with Löwdin's projections of the states", "program": "our DFT code", "known_error": "In our tests on 61 crystals, our DFT code and VASP agreed within 0.05 eV on a centre and 1 point on a share nine times in ten, but another choice of orbitals often changes a share by 10 to 60% of itself, and typically moves a centre by 0.1 eV, or by 0.3 for an early metal's d and 0.7 for a metal's p."}, "notes": ["Our DFT code projects the states on free atoms' orbitals, made orthogonal by Löwdin's method, and our own script averages over energy, so counts and shares are approximate.", "A shell's centre is the mean energy of the middle 80% of its filled states, over all its element's atoms, and its marks are the means around their 10% and 90% points. Its count includes its share of the bonds, so a formally empty shell has one too.", "Energies are from the Fermi level, and states are counted down to −17 eV. A shell may have gaps between its marks, so its centre is a mean and needn't be a level. Weight in a distant band can pull a mark far out, and the centre too.", "Densities of states are of both spins, and are converged to about 5%, except beside narrow peaks and in dips. Those at the Fermi level are averaged over about 0.1 eV, so beside a steep edge they take in its tail.", "The rest of the states lies in shells that aren't named, such as most elements' outer s, or in no orbital, as between the atoms. Most metals' empty p shells aren't projected on, so their neighbours' counts and shares take in part of that weight.", "These states are calculated without spin–orbit coupling, which would split Te 5p."], "structure": {"origin_choice": 2, "cell": {"a": 3.683, "c": 9.877}, "sites": [["Zr", "2c", 0.25, 0.25, 0.2156], ["Si", "2a", 0.75, 0.25, 0], ["Te", "2c", 0.25, 0.25, 0.6485]], "relaxed_in": "r²SCAN+rVV10", "starting_structure": "a measured one from the Crystallography Open Database"}, "values": {"filled_shells": {"Zr 4d": {"electrons_per_atom": 3.1, "centre_eV": -2.65, "lower_mark_eV": null, "upper_mark_eV": -0.9}, "Si 3p": {"electrons_per_atom": 2.8, "centre_eV": null, "lower_mark_eV": null, "upper_mark_eV": -1.2}, "Te 5s": {"electrons_per_atom": 1.7, "centre_eV": -11.49, "lower_mark_eV": -12.3, "upper_mark_eV": -8.5}, "Te 5p": {"electrons_per_atom": 4.3, "centre_eV": -3.08, "lower_mark_eV": -5.0, "upper_mark_eV": -1.3}}, "states_at_the_fermi_level_per_eV_per_atom": 0.21, "mean_states_per_eV_per_atom_in_ranges_from_the_fermi_level": {"−1.5 to 0 eV": 0.41, "−0.3 to 0 eV": 0.15, "0 to 0.3 eV": 0.24, "0 to 1.5 eV": 0.38}, "shares_at_the_fermi_level_percent": {"Zr 4d": 56, "Si 3p": 20, "Te 5p": 17, "Te 5s": 1, "the rest": 7}, "states_at_the_fermi_level_per_eV_per_atom_of_its_element": {"Zr 4d": 0.35, "Si 3p": 0.12, "Te 5s": 0.006, "Te 5p": 0.1}}, "ground_state": {"method": "r²SCAN+rVV10", "program": "our DFT code", "energy_above_hull_meV_per_atom": 0, "magnetic_order": "none"}, "notes_on_the_results": {"notes": ["Part of Si 3p lies far down, among the s bands, which pull its lower mark down to −8.2 eV, and can pull its centre too, which comes out at −3.40 eV, so neither is given as a value.", "Part of Zr 4d lies far down, among the s bands, which pull its lower mark down to −7.3 eV, so that isn't given as a value.", "Within 1.5 eV of the Fermi level the density of states, per eV and atom and averaged over about 0.1 eV, is highest (0.91) at the lower end of that range. Within 1.5 eV of the Fermi level it is lowest (0.14) at −0.20 eV."]}, "run_times": {"this_property": ["Our DFT code, r²SCAN+rVV10 single point with density of states (6 atoms, 400 k-points, 2,268-point k-mesh for the density of states): 6 s on 16 vCPUs (AMD EPYC)."]}}